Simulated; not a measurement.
{"formula": "Ag4Zn5Ga2", "space_group": "C2/m", "property": "plasma frequency and Fermi velocity", "method": {"name": "r²SCAN", "program": "The DFT code and BoltzTraP2 26.3.1", "known_error": "In our tests on 28 metals, its plasma frequencies missed the measured ones by 13% in the median and were mostly too high, most of all in the magnets Fe and FeSn, at 1.7 and 2.6 times the measured."}, "notes": ["BoltzTraP2 interpolated the bands from 14789 irreducible k-points. The sums over the Fermi surface are at 300 K, without spin–orbit coupling. The plasma frequency is Drude's, unscreened. All electrons are taken to have one mean free path λ, which isn't calculated. Correlations that make electrons heavier are left out."], "structure": {"cell": {"a": 18.415, "b": 2.925, "c": 6.653, "beta": 93.24}, "sites": [["Ag", "4i", 0.0916, 0, 0.6866], ["Ag", "4i", 0.4549, 0, 0.6701], ["Zn", "2a", 0, 0, 0], ["Zn", "4i", 0.3152, 0, 0.5388], ["Zn", "4i", 0.3691, 0, 0.9706], ["Ga", "4i", 0.2307, 0, 0.8262]], "relaxed_in": "r²SCAN", "starting_structure": "a calculated one from the Alexandria database"}, "values": {"plasma_frequency_eV": 6.85, "rms_fermi_velocity_1e5_m_per_s": 10.9, "resistivity_times_mean_free_path_1e-16_ohm_m2": 12.1, "lowest_plasma_frequency_eV": 6.69, "highest_plasma_frequency_eV": 7.14, "resistivity_times_mean_free_path_along_best_axis_1e-16_ohm_m2": 11.8, "resistivity_times_mean_free_path_along_worst_axis_1e-16_ohm_m2": 12.5}, "ground_state": {"method": "r²SCAN", "program": "dft", "energy_above_hull_meV_per_atom": 69, "magnetic_order": "none"}, "notes_on_the_results": {"notes": ["The plasma frequency is 7.14 eV at 18° from [10−1], 6.72 at 32° from [101] and 6.69 along b, with a root mean square of 6.85. On their own k-mesh, these sums have 0.25 states per eV and atom at the Fermi level.", "The resistivity times λ is 11.8 × 10⁻¹⁶ Ω m² at 24° from [10−1], 12.0 along b and 12.5 at 26° from [101], with a harmonic mean of 12.1."]}, "run_times": {"this_property": ["r²SCAN single point with band energies, 33 runs (11 atoms, 270 k-points): from 14 s (bands at 138 k-points) to 67 s (bands at 986 k-points) on 16 vCPUs, summing to 17 min.", "BoltzTraP2, band interpolation and Boltzmann transport, 4 runs (11 atoms): from 11 s (4 bands, 138 irreducible k-points) to 42 s (5 bands, 2,507 irreducible k-points) on 4 vCPUs (AMD EPYC), summing to 85 s.", "BoltzTraP2, band interpolation and Boltzmann transport, 2 runs (11 atoms, 5 bands): 2.1 min (6,995 irreducible k-points) and 12 min (14,789 irreducible k-points) on 32 vCPUs.", "Together these used 12 vCPU-hours."]}}